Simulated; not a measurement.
{"formula": "Tl3PbMn2Cl9", "space_group": "P-3m1", "property": "magnetic ordering temperature, exchange couplings and magnons", "method": {"name": "r²SCAN+U+rVV10 (U = 1.7 eV on Mn) fit to collinear orders' energies, with a classical Monte Carlo", "program": "The DFT code and UppASD 6.0.2", "known_error": "On oxides and fluorides with a U it was mostly too low, and came within a quarter of the measured ordering temperature for 7 of 9 in our first test but only 1 of 11 in a second, where it gave 0.1 to 2 times the measured one, and it was far too high for a ferromagnetic iodide."}, "notes": ["The couplings are from the energies of collinear orders, with the relaxed crystal held. 11 runs were made, in cells of up to 30 atoms. The k-meshes have 12 to 36 points.", "The Curie–Weiss temperature is much rougher than an ordering temperature, and can have the wrong sign where couplings compete.", "With the same couplings, quantum spins S would have mean-field and Curie–Weiss temperatures (S + 1)/S times as large as these classical ones.", "With a U the couplings and magnons may still be too strong. Classical spins order too low, which can hide that in the temperature.", "The values leave out spin–orbit coupling.", "The remaining notes are on the crystal's structure and ground state.", "In our tests on five chlorides and bromides, the gap in r²SCAN with a U was up to 1.5 eV too narrow.", "With spin–orbit coupling a gap in r²SCAN+U+rVV10 is usually too narrow, so it needn't be nearer the real one than the gap without.", "r²SCAN+U+rVV10 can choose the wrong magnetic order, or give one to a crystal that really has none."], "caution": "Some of these results are doubtful; see the notes after them.", "values": {"neel_temperature_K": null}, "structure": {"cell": {"a": 7.183, "c": 9.444}, "sites": [["Tl", "1a", 0, 0, 0], ["Tl", "2d", "1/3", "2/3", 0.27], ["Pb", "1b", 0, 0, 0.5], ["Mn", "2d", "1/3", "2/3", 0.8411], ["Cl", "3e", 0.5, 0, 0], ["Cl", "6i", 0.1688, 0.8312, 0.6984]], "relaxed_in": "r²SCAN+U+rVV10 (U = 1.7 eV on Mn)", "starting_structure": "a calculated one from the Alexandria database"}, "ground_state": {"method": "r²SCAN+U+rVV10", "program": "dft", "energy_above_hull_meV_per_atom": 57, "magnetic_order": "antiferromagnetic"}, "notes_on_the_results": {"notes": ["The fit is too poor for any of the figures below to be given as a value. Such a misfit comes from couplings of more than two spins, from orbitals that are filled differently in different orders, or from longer couplings than could be fitted.", "They are fitted to E = −Σ J e·e over pairs of unit vectors, so a positive J favours parallel spins. There are 4 couplings, out to 8.8 Å, which take in those of longer bonds. Of the couplings, 2 are too small to tell from none, and taken as none. The fit misses the energies by 1.3 meV per spin, where those energies span 19 meV per spin. The spins are Mn 5.0 μB, by the orders' net moments.", "The chief couplings in meV, each with the first atom's number of such neighbours and how their spins lie: Mn–Mn −5.44 (3 at 5.12 Å, opposed), −0.75 (3 at 7.66 Å, opposed).", "All of one atom's couplings add up to: Mn +18.6 meV. In such a sum each counts as positive where it favours this order. In the model, parallel spins lie 19 meV per spin above this order, with the structure held.", "In the model this order is stable against every small turn, so no spiral, canting or other order lies lower.", "In a classical Monte Carlo (UppASD) it orders at 44 K, against 72 K in mean field. The Curie–Weiss temperature is −72 K for these classical spins.", "Magnons, by UppASD's linear spin-wave theory without anisotropy: their band is 7.4 meV wide, and long waves travel at 3.5 km/s.", "The remaining notes are on the crystal's structure and ground state.", "In rougher runs, whose k-points may differ, another magnetic order lies only 2.5 meV per Mn above the one that is given, and has a gap in r²SCAN+U+rVV10 that is about 0.5 eV narrower."]}, "run_times": {"this_property": ["r²SCAN+U+rVV10 single point, 2 runs (15 atoms, 36 k-points, spin-polarised): 17 to 22 s each on 4 vCPUs (Intel Xeon).", "r²SCAN+U+rVV10 single point, 9 runs (30 atoms, spin-polarised): from 8 s (16 k-points) to 23 s (36 k-points) on 16 vCPUs, summing to 2.2 min.", "UppASD, classical Heisenberg Monte Carlo temperature scan with the model's ground state and spin waves (2 spins and 6 couplings per cell, supercells of some thousands of spins): 20 s on 16 vCPUs (AMD EPYC).", "Together these used 43 vCPU-minutes."]}}